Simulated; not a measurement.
{"material": "Cmcm VB(010) on Pm-3m RuAl(100)", "family": "joints between two conductors", "design": {"substrate": "RuAl", "film": "VB", "fit": 1}, "method": "One abrupt interface between two stoichiometric slabs in vacuum, at 0 K, with the film strained to the substrate. Indices are on the axes of each space group's standard setting. Each crystal was relaxed beforehand in r²SCAN+rVV10 in VASP. The learned potential PET-MAD ranked its faces and endings, and with D3 chose the arrangement, and but for magnetic metals and some other magnets set the film's thinning and inner displacements and each slab's far face, which DFT holds as they are. r²SCAN+rVV10 in our DFT code (PAW, 480 eV, dipole correction) relaxed up to 6 Å on each side of the interface, and the same atoms of each slab alone, for up to three pairs of endings. The values are those of the pair with the highest work of separation less the cost of its two cuts, which is the potential's less what the bare slabs gain in DFT.", "check_against_measurements": {"summary": "The works were compared with published values for 30 pairs. The 6 pairs of solid elements, whose values rest on estimated surface energies, were 0.27 J/m² off (root mean square), but the 24 of a metal on a carbide, nitride or boride, mostly measured as liquid drops and then raised by 28% (the median by which the solid metals' calculated surface energies exceed their liquids' measured surface tensions), were 1.3 J/m² too high on average, and their differences hardly beat predicting none (1.15 against 1.26 J/m²). The work functions of 41 faces, nearly all of elements, were 0.31 eV off, and 0.11 eV too low on average. Works between other compounds, and the distance, are unchecked. About a fifth of the library was added after this comparison: most of its magnets, ordered alloys and semimetals, every crystal of over 24 atoms, and those with Pr, Nd or a noble gas.", "properties": {"work of separation": {"bar": "missed, with an error in a change of 1.18 J/m², against a bar of 0.45 and 1.44 for predicting no change", "least_change_taken_as_resolved": "1.45 J/m²"}, "contact potential": {"bar": "missed, with an error in a change of 0.41 eV, against a bar of 0.30 and 0.82 for predicting no change", "least_change_taken_as_resolved": "0.45 eV"}}}, "warnings": ["Nothing tests how far the two crystals would react in time, or whether this interface could be grown. Other faces, endings or oxygen contents can give very different values."], "substrate": {"formula": "RuAl", "space_group": "Pm-3m", "lattice_lengths_A": [2.979, 2.979, 2.979], "face": "(100)", "cells_in_the_ending": 1, "outer_planes_before_relaxing": "Ru, Al at 1.5 Å, Ru at 3.0 Å", "on_the_relaxed_bare_face": "each element's outermost atom lies at a depth of 0.0 Å for Ru and 1.4 Å for Al", "bare_work_function_eV": 4.28}, "film": {"formula": "VB", "space_group": "Cmcm", "lattice_lengths_A": [3.031, 7.999, 2.955], "face": "(010)", "cells_in_the_ending": 1, "outer_planes_before_relaxing": "V, B at 0.7 Å, B at 1.7 Å, V at 2.4 Å", "on_the_relaxed_bare_face": "each element's outermost atom lies at a depth of 0.0 Å for V and 0.6 Å for B", "note": "The lattice lengths are the unstrained crystal's, and the bare levels the strained film's.", "bare_work_function_eV": 4.03}, "fit": "1 cell of VB(010) on 1 of RuAl(100), with [100] along [010], in 8.9 Å² and 20 atoms; the film is strained by +0.8% and −1.7% in the plane and +0.3% along its normal", "values": {"work_of_separation_J_per_m2": 8.95, "shortest_distance_across_A": 2.27, "contact_potential_eV": -0.25}, "standard_errors": {}, "definitions": {"work_of_separation_J_per_m2": "The energy to part the interface into two relaxed slabs, with the film still strained.", "shortest_distance_across_A": "The shortest distance between an atom of the substrate and one of the film.", "contact_potential_eV": "The film's work function less the substrate's, on the bare faces that join."}, "search": ["the learned potential PET-MAD, with D3's dispersion, relaxed 32 placings of 4 pairs of endings, and has a work of separation of 9.09 J/m² for this one", "RuAl ends, before relaxing and in one cell of its face, in Ru, Al at 1.5 Å, Ru at 3.0 Å", "VB ends, before relaxing and in one cell of its face, in V, B at 0.7 Å, B at 1.7 Å, V at 2.4 Å"], "other_endings": [], "bonding": "shortest distance across 2.27 Å (B–Ru, the film's atom first); contacts within 1.17 times their covalent radii and 0.7 Å of both atoms' shortest: B–Ru 11.3 per nm² at 2.27 Å, V–Ru 45.1 per nm² at 2.59 Å, V–Al 11.3 per nm² at 3.07 Å", "structure": {"cell_A": [[2.979, 0.0, 0.0], [0.0, 2.979, 0.0], [0.0, 0.0, 35.84]], "symbols": "Al Ru Al Ru Al Ru Al Ru V B B V V B B V V B B V", "substrate_atoms": 8, "positions_from_the_learned_potential_A": [[1.49, 1.49, 6.91], [0.0, 2.98, 8.18], [1.49, 1.49, 9.73], [0.0, 2.98, 11.18], [1.49, 1.49, 12.67], [2.98, 2.98, 14.15], [1.49, 1.49, 15.58], [0.0, 2.98, 17.14], [1.49, 2.97, 28.93], [0.0, 1.48, 28.36], [0.0, 2.97, 27.35], [1.49, 1.48, 26.66], [0.0, 2.97, 25.03], [1.49, 1.48, 24.35], [1.49, 2.97, 23.35], [0.0, 1.48, 22.67], [1.49, 2.97, 21.03], [0.0, 1.48, 20.36], [0.0, 2.97, 19.4], [1.49, 1.49, 18.65]], "relaxed_positions_A": [[1.49, 1.49, 6.91], [0.0, 2.98, 8.18], [1.49, 1.49, 9.73], [0.0, 2.98, 11.18], [1.49, 1.49, 12.67], [2.98, 2.98, 14.17], [1.49, 1.49, 15.61], [0.0, 2.98, 17.16], [1.49, 2.97, 28.98], [0.0, 1.48, 28.4], [0.0, 2.97, 27.4], [1.49, 1.49, 26.71], [0.0, 2.98, 25.07], [1.49, 1.49, 24.4], [1.49, 2.98, 23.4], [0.0, 1.49, 22.71], [1.49, 2.98, 21.07], [0.0, 1.49, 20.39], [0.0, 2.98, 19.43], [1.49, 1.49, 18.67]], "largest_force_eV_per_A": 0.017}, "run_times": ["structure search with the learned potential PET-MAD and D3 (20 atoms): 67 s on 16 vCPUs (AMD EPYC).", "r²SCAN+rVV10 relaxation of a slab in our DFT code, 3 runs (8 to 20 atoms): 14 to 43 s each on 16 vCPUs (AMD EPYC, Intel Xeon).", "r²SCAN+rVV10 single point of a slab in our DFT code, 3 runs (8 to 20 atoms): 7 to 29 s each on 16 vCPUs (AMD EPYC, Intel Xeon)."]}